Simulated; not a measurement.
{"formula": "Sr5Ca5Sb6", "space_group": "Amm2", "property": "Mössbauer parameters", "of": {"nucleus": "121Sb"}, "method": {"name": "r²SCAN+rVV10", "program": "dft", "known_error": "In our tests its isomer shifts missed 16 measured ones by 0.5 mm/s on average, and its quadrupole couplings missed 83 measured ones of various elements, three of them Sb's, by 10% in the median."}, "notes": ["The parameters are for atoms at rest. Velocities are for the γ ray of 37.13 keV. The coupling is eQVzz, for the ground level's tabulated quadrupole moment Q of −543 mb (Stone, IAEA, INDC(NDS)-0833, 2021). A site's number counts its element's sites in the structure's order.", "The hyperfine field rests on the calculated magnetic order, leaves out its orbital and dipolar parts, and isn't given as a value. At Sb in Pd₂MnSb it was 15% too large (Phys. Rev. C 13, OSTI 7362589).", "The isomer shift is against InSb, from the density at the nucleus by a straight line that is fitted to the measured shifts of 16 sites. In our tests that line put InSb itself at +0.47 mm/s, and not at zero. How well it ranks similar crystals hasn't been tested.", "Spin–orbit coupling is left out, which can move the gradients at and beside Sb. In our tests it moved some heavy elements' by next to nothing, and Bi's in Bi₂Se₃ by over half.", "The gradients are those of the magnetic state, whose order, uneven filling of the orbitals or slight distortion can give a site a gradient or an asymmetry that the structure's symmetry forbids."], "caution": "The crystal's structure or ground state is in some doubt; see the notes after the results.", "structure": {"cell": {"a": 7.062, "b": 16.064, "c": 9.339}, "sites": [["Sr", "2a", 0, 0, 0], ["Sr", "4d", 0, 0.1254, 0.3807], ["Sr", "4e", 0.5, 0.1265, 0.1276], ["Ca", "2b", 0.5, 0, 0.5119], ["Ca", "8f", 0.2499, 0.1662, 0.7526], ["Sb", "2a", 0, 0, 0.6479], ["Sb", "2b", 0.5, 0, 0.8572], ["Sb", "4d", 0, 0.1968, 0.0579], ["Sb", "4e", 0.5, 0.1919, 0.4528]], "relaxed_in": "r²SCAN+rVV10", "starting_structure": "a calculated one from the Alexandria database"}, "values": {"sites": {"Sb1": {"isomer_shift_mm_per_s": 1.27, "quadrupole_coupling_mm_per_s": 4.09, "Vzz_1e21_V_per_m2": -9.33, "asymmetry": 0.37, "Vzz_axis": "along c (towards a neighbouring Sr)", "contact_hyperfine_field_T": null}, "Sb2": {"isomer_shift_mm_per_s": 1.35, "quadrupole_coupling_mm_per_s": 2.91, "Vzz_1e21_V_per_m2": -6.64, "asymmetry": 0.03, "Vzz_axis": "along c (towards a neighbouring Ca)", "contact_hyperfine_field_T": null}, "Sb3": {"isomer_shift_mm_per_s": 1.34, "quadrupole_coupling_mm_per_s": 3.84, "Vzz_1e21_V_per_m2": -8.75, "asymmetry": 0.04, "Vzz_axis": "towards a neighbouring Sr", "contact_hyperfine_field_T": null}, "Sb4": {"isomer_shift_mm_per_s": 1.35, "quadrupole_coupling_mm_per_s": 3.05, "Vzz_1e21_V_per_m2": -6.97, "asymmetry": 0.4, "Vzz_axis": "towards a neighbouring Sr", "contact_hyperfine_field_T": null}}, "mean_isomer_shift_mm_per_s": 1.33}, "ground_state": {"method": "r²SCAN+rVV10", "program": "dft", "energy_above_hull_meV_per_atom": 17, "magnetic_order": "ferromagnetic", "kind_of_order_is_decided_in_this_method": false}, "notes_on_the_results": {"notes": ["At Sb1 the calculation gives a contact hyperfine field of +2.6 T, counted as positive along the crystal's net spin moment.", "At Sb2 the calculation gives a contact hyperfine field of +2.2 T, counted as positive along the crystal's net spin moment.", "At Sb3 the calculation gives a contact hyperfine field of +2.6 T, counted as positive along the crystal's net spin moment.", "At Sb4 the calculation gives a contact hyperfine field of +3.7 T, counted as positive along the crystal's net spin moment.", "By Löwdin's projections, Sb1's valence shell holds 1.52 s and 4.10 p electrons, of which the p orbital along the axis of Vzz holds 1.40 electrons, and the two across it 1.35 each on average; Sb3's valence shell holds 1.50 s and 4.08 p electrons, of which the p orbital along the axis of Vzz holds 1.39 electrons, and the two across it 1.35 each on average; Sb4's valence shell holds 1.52 s and 4.12 p electrons, of which the p orbital along the axis of Vzz holds 1.40 electrons, and the two across it 1.36 each on average. These counts move charge from anions to cations, so they compare only between sites with like neighbours, and to about 0.03 electron. In our tests an imbalance of under 0.2 electron followed the gradient poorly. In a few test crystals an s electron was worth about −19 mm/s of shift, and a p electron +1.", "The remaining notes are on the crystal's structure and ground state.", "The magnetic order is undecided, since a rougher run with opposed spins, which are slight within the atomic spheres, ended near or below parallel spins and wasn't followed up. DFT often gives a metal weak moments that the real one lacks, so this one's may not be real.", "The ground state's bands, in r²SCAN+rVV10, touch or overlap only slightly, and that functional can close a real gap."]}, "run_times": {"this_property": ["r²SCAN+rVV10 single point with electric field gradients, 2 runs (16 atoms, spin-polarised): 1.9 min (189 k-points) and 3.1 min (360 k-points) on 16 vCPUs (AMD EPYC).", "r²SCAN+rVV10 single point (16 atoms, 189 k-points, spin-polarised): 2.4 min on 16 vCPUs (AMD EPYC).", "Together these used 2.0 vCPU-hours."]}}